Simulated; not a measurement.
{"material": "amorphous Sr₀.₈Mg₀.₂O₁ on GaN", "family": "amorphous insulators on GaN and silicon carbide", "design": {"channel": "GaN", "host": "Sr", "guest": "Mg", "share": 0.2, "nitrogen": 0}, "what": "one cell of amorphous Sr₀.₈Mg₀.₂O₁", "formula": "Mg11Sr44O55", "method": "Quenched from the melt with the learned potential PET-MAD, which also gave the vibrations, and relaxed with its cell in r²SCAN (our DFT code). The gap with vibrations is from one snapshot, so its difference from the gap at rest is noisy. A gap is at Γ. It passes over one filled level for every 20 anions, and up to as many empty ones that are spread over fewer than ten atoms. Our DFT code is version 0.2.0, and VASP is version 6.6.1, in our patched build r10. PET-MAD gives forces in two ways, as the gradient of its energy and by a quicker direct prediction, which needn't agree with it. This cell was quenched with the gradient, and the glasses in the method's own check against measurements with the direct forces. The optical permittivity is from r²SCAN in VASP.", "check_against_measurements": {"summary": "Barriers for holes were compared with 18 photoemission values from three groups, mostly of simple oxides on GaN. A change of insulator within one group's values was 0.63 eV off, against 1.03 eV for predicting no change, but among the metal oxides alone it was hardly better than predicting no change. Barriers for electrons failed the same check (1.6 eV off, no better than no change), and oxynitrides, the interface's own dipole and the other properties are unchecked.", "properties": {"barrier for holes": {"bar": "missed, with an error in a change of 0.63 eV, where 0.5 was allowed and predicting no change gives 1.03", "least_change_taken_as_resolved": "0.65 eV"}}, "failed": {"barrier for electrons": "an error in a change of 1.63 eV, against a bar of 0.50 and 1.60 for predicting no change"}}, "known_limit": "Against 12 measured cases on GaN and SiC, ten of this method's conduction edges were within about 0.8 eV, as often high as low. MgO's was about 3 eV too low, and that of an oxide of Al and Ti 1.5 eV too high. So a change in the barrier for electrons between insulators was no better than predicting none.", "caveats": ["By our own rule, a cell is partly crystallised if its cations' strongest Bragg peak is over half a perfect crystal's. Glassy ones have 0.15 to 0.4 of it, and some lie between.", "The hybrid's gaps of these glasses can miss those of real films by about 2 eV either way. Silica's is 9.9 eV against a measured 8.9 (Afanas'ev and Stesmans, 2000), and MgO's barriers on GaN are 2.3 eV for holes and 0.1 for electrons, against a measured 1.2 and 2.8 (Supardan and colleagues, 2019)."], "quench_ps": 13.8, "partly_crystallised": false, "density_g_cm3": 4.125, "optical_permittivity_zz": 3.301, "gap_ev": {"r2scan": 2.554, "hse06": 3.493, "dielectric_dependent_pbe0": 4.658, "dielectric_dependent_pbe0_with_vibrations": 4.689}, "cations": {"Mg": {"anions_around": 4.0, "median_bond_angstrom": 2.001}, "Sr": {"anions_around": 5.159, "median_bond_angstrom": 2.496}}, "largest_force_left_ev_angstrom": 0.045, "structure_from_learned_potential": {"lattice_angstrom": [[12.642, 0.0, 0.0], [0.0, 12.642, 0.0], [0.0, 0.0, 12.642]], "sites_fractional": [["Mg", 0.8638, 0.5897, 0.4137], ["O", 0.1181, 0.1368, 0.7342], ["Sr", 0.8836, 0.1751, 0.3683], ["Mg", 0.838, 0.346, 0.5373], ["O", 0.3015, 0.4928, 0.1077], ["O", 0.1886, 0.3123, 0.3751], ["O", 0.381, 0.1618, 0.8703], ["Sr", 0.4602, 0.8652, 0.3319], ["Sr", 0.1063, 0.2311, 0.2125], ["O", 0.6274, 0.1308, 0.0894], ["Sr", 0.1892, 0.808, 0.7515], ["O", 0.3454, 0.6004, 0.653], ["O", 0.1215, 0.9108, 0.9002], ["O", 0.6791, 0.4646, 0.1588], ["Sr", 0.9547, 0.8399, 0.9798], ["Mg", 0.1464, 0.9412, 0.3998], ["Sr", 0.7126, 0.6764, 0.1318], ["O", 0.7955, 0.0072, 0.713], ["Mg", 0.9241, 0.5977, 0.9778], ["Sr", 0.4895, 0.7768, 0.5953], ["O", 0.8577, 0.9845, 0.0711], ["Mg", 0.3149, 0.3463, 0.0321], ["Sr", 0.2954, 0.3884, 0.5265], ["O", 0.1543, 0.3786, 0.6565], ["Sr", 0.2091, 0.5286, 0.7794], ["O", 0.062, 0.078, 0.3727], ["O", 0.3683, 0.8748, 0.7073], ["O", 0.0406, 0.6751, 0.0579], ["O", 0.293, 0.2335, 0.1512], ["Sr", 0.0218, 0.6657, 0.2504], ["Sr", 0.2181, 0.7866, 0.016], ["O", 0.4308, 0.3509, 0.6611], ["O", 0.9693, 0.3274, 0.4545], ["O", 0.9462, 0.8128, 0.7718], ["Sr", 0.798, 0.2014, 0.7385], ["Sr", 0.8698, 0.4087, 0.1604], ["O", 0.0215, 0.565, 0.4204], ["Sr", 0.9718, 0.7962, 0.5774], ["O", 0.0827, 0.6557, 0.663], ["O", 0.5282, 0.507, 0.8062], ["O", 0.2041, 0.3543, 0.9206], ["Sr", 0.7138, 0.0104, 0.1948], ["Mg", 0.942, 0.1181, 0.0512], ["O", 0.8331, 0.5841, 0.7473], ["O", 0.3466, 0.9738, 0.0139], ["Mg", 0.4329, 0.5832, 0.4308], ["Sr", 0.6842, 0.5866, 0.8787], ["Sr", 0.4488, 0.6808, 0.8327], ["Sr", 0.1976, 0.0798, 0.9434], ["O", 0.5859, 0.8966, 0.4799], ["Sr", 0.7331, 0.8102, 0.3761], ["O", 0.0178, 0.5359, 0.8598], ["O", 0.836, 0.6579, 0.2761], ["Sr", 0.221, 0.6743, 0.518], ["Sr", 0.4415, 0.9867, 0.8394], ["Sr", 0.0098, 0.4868, 0.598], ["O", 0.0851, 0.0692, 0.1054], ["Sr", 0.3093, 0.648, 0.2485], ["O", 0.1469, 0.877, 0.5427], ["O", 0.3888, 0.7312, 0.4351], ["Sr", 0.1043, 0.2035, 0.5302], ["Sr", 0.0501, 0.2916, 0.8185], ["O", 0.4736, 0.3395, 0.0259], ["O", 0.1042, 0.8447, 0.2805], ["O", 0.5566, 0.6716, 0.0003], ["O", 0.538, 0.5177, 0.5259], ["O", 0.8943, 0.3598, 0.6968], ["O", 0.9005, 0.2143, 0.1766], ["O", 0.7772, 0.4696, 0.4679], ["O", 0.2631, 0.6827, 0.879], ["O", 0.9276, 0.1515, 0.8987], ["Sr", 0.1303, 0.4984, 0.0352], ["Sr", 0.7085, 0.5947, 0.6065], ["O", 0.8428, 0.4598, 0.9725], ["Sr", 0.3067, 0.9834, 0.5653], ["Sr", 0.9722, 0.971, 0.2384], ["Sr", 0.5649, 0.3131, 0.538], ["O", 0.2947, 0.1703, 0.5484], ["O", 0.8231, 0.7082, 0.5075], ["Sr", 0.2448, 0.9645, 0.1847], ["Sr", 0.9872, 0.0081, 0.7791], ["O", 0.6687, 0.2381, 0.8609], ["O", 0.3016, 0.9851, 0.3672], ["O", 0.4744, 0.5581, 0.2804], ["Sr", 0.6206, 0.4552, 0.337], ["O", 0.8105, 0.9924, 0.3662], ["Sr", 0.4428, 0.148, 0.0577], ["Sr", 0.3347, 0.1737, 0.3666], ["Mg", 0.8822, 0.4593, 0.8189], ["Sr", 0.5088, 0.8456, 0.0594], ["O", 0.3506, 0.8062, 0.1693], ["O", 0.8168, 0.7079, 0.9683], ["Sr", 0.6713, 0.3078, 0.0402], ["O", 0.7478, 0.2186, 0.5369], ["Sr", 0.7392, 0.8322, 0.7975], ["O", 0.0505, 0.4416, 0.2075], ["Sr", 0.3361, 0.3979, 0.2699], ["Mg", 0.9674, 0.6592, 0.771], ["Sr", 0.7211, 0.0642, 0.9349], ["Mg", 0.4646, 0.5034, 0.6658], ["O", 0.6033, 0.9242, 0.9055], ["O", 0.6264, 0.8413, 0.2125], ["O", 0.4705, 0.3121, 0.3823], ["O", 0.2829, 0.5329, 0.4056], ["Mg", 0.0694, 0.4226, 0.3643], ["Sr", 0.2839, 0.2377, 0.7291], ["O", 0.6137, 0.7159, 0.7245], ["Sr", 0.5032, 0.319, 0.837], ["Sr", 0.7166, 0.0228, 0.5384], ["Sr", 0.4945, 0.5195, 0.0892]]}, "structure_after_r2scan": {"lattice_angstrom": [[12.603, 0.042, 0.117], [0.042, 12.475, 0.033], [0.117, 0.033, 12.811]], "sites_fractional": [["Mg", 0.8606, 0.5844, 0.4195], ["O", 0.1229, 0.1344, 0.739], ["Sr", 0.8872, 0.1721, 0.3702], ["Mg", 0.8392, 0.3419, 0.5415], ["O", 0.2963, 0.4966, 0.1135], ["O", 0.1915, 0.3104, 0.375], ["O", 0.3843, 0.1606, 0.863], ["Sr", 0.4621, 0.8641, 0.3289], ["Sr", 0.1107, 0.2299, 0.2138], ["O", 0.626, 0.1361, 0.0937], ["Sr", 0.1888, 0.8028, 0.7547], ["O", 0.3413, 0.6062, 0.6592], ["O", 0.1237, 0.9087, 0.902], ["O", 0.6744, 0.4689, 0.1574], ["Sr", 0.9538, 0.8375, 0.9805], ["Mg", 0.1496, 0.9364, 0.3951], ["Sr", 0.7114, 0.6757, 0.1309], ["O", 0.8076, 0.0014, 0.7009], ["Mg", 0.9186, 0.5937, 0.9767], ["Sr", 0.4893, 0.7715, 0.5937], ["O", 0.8593, 0.9834, 0.0779], ["Mg", 0.3144, 0.3501, 0.0353], ["Sr", 0.2978, 0.3846, 0.5234], ["O", 0.1571, 0.3748, 0.6567], ["Sr", 0.2081, 0.524, 0.7806], ["O", 0.0644, 0.0751, 0.3684], ["O", 0.3675, 0.8714, 0.7074], ["O", 0.0305, 0.6711, 0.0607], ["O", 0.299, 0.233, 0.1526], ["Sr", 0.0153, 0.6573, 0.2513], ["Sr", 0.2213, 0.79, 0.0174], ["O", 0.4337, 0.3521, 0.6544], ["O", 0.971, 0.3223, 0.4589], ["O", 0.95, 0.8111, 0.7788], ["Sr", 0.7962, 0.1948, 0.7381], ["Sr", 0.8676, 0.4067, 0.1597], ["O", 0.0179, 0.5608, 0.4224], ["Sr", 0.9669, 0.8009, 0.584], ["O", 0.0806, 0.6531, 0.665], ["O", 0.5333, 0.5101, 0.7933], ["O", 0.2052, 0.3548, 0.9245], ["Sr", 0.7147, 0.0159, 0.2009], ["Mg", 0.9446, 0.1171, 0.0545], ["O", 0.8324, 0.5833, 0.7473], ["O", 0.3491, 0.9714, 0.0075], ["Mg", 0.4282, 0.5909, 0.4281], ["Sr", 0.6811, 0.5906, 0.8778], ["Sr", 0.445, 0.6815, 0.8298], ["Sr", 0.2, 0.0798, 0.939], ["O", 0.5821, 0.8968, 0.4772], ["Sr", 0.7314, 0.8068, 0.3758], ["O", 0.0144, 0.53, 0.861], ["O", 0.827, 0.6457, 0.2803], ["Sr", 0.2158, 0.6747, 0.5221], ["Sr", 0.4461, 0.9845, 0.8345], ["Sr", 0.0108, 0.4835, 0.5997], ["O", 0.0887, 0.0688, 0.104], ["Sr", 0.2971, 0.6603, 0.2555], ["O", 0.1446, 0.8761, 0.5386], ["O", 0.3799, 0.7397, 0.4385], ["Sr", 0.1076, 0.1968, 0.5284], ["Sr", 0.0519, 0.2917, 0.8193], ["O", 0.472, 0.3471, 0.0188], ["O", 0.1122, 0.8373, 0.2761], ["O", 0.5528, 0.6743, 0.9962], ["O", 0.5355, 0.5363, 0.5243], ["O", 0.8939, 0.3549, 0.6984], ["O", 0.9028, 0.2119, 0.1806], ["O", 0.7702, 0.4643, 0.4751], ["O", 0.2589, 0.6772, 0.8845], ["O", 0.9262, 0.1481, 0.9025], ["Sr", 0.1297, 0.502, 0.0347], ["Sr", 0.7062, 0.5972, 0.6124], ["O", 0.8343, 0.456, 0.9713], ["Sr", 0.3117, 0.9727, 0.5566], ["Sr", 0.9765, 0.967, 0.2372], ["Sr", 0.5756, 0.3248, 0.5336], ["O", 0.2976, 0.1635, 0.5436], ["O", 0.8233, 0.7089, 0.5089], ["Sr", 0.2497, 0.9702, 0.1817], ["Sr", 0.991, 0.0067, 0.7818], ["O", 0.6661, 0.2357, 0.8617], ["O", 0.304, 0.9857, 0.3612], ["O", 0.4703, 0.57, 0.2801], ["Sr", 0.6213, 0.4698, 0.3351], ["O", 0.8133, 0.9884, 0.3651], ["Sr", 0.4449, 0.1499, 0.0466], ["Sr", 0.3437, 0.1744, 0.3645], ["Mg", 0.8772, 0.4551, 0.8191], ["Sr", 0.5131, 0.8495, 0.0584], ["O", 0.3559, 0.8098, 0.1688], ["O", 0.8133, 0.7074, 0.9676], ["Sr", 0.6667, 0.3169, 0.0355], ["O", 0.7477, 0.2145, 0.54], ["Sr", 0.7419, 0.8361, 0.7988], ["O", 0.0468, 0.4408, 0.2106], ["Sr", 0.3368, 0.4031, 0.2718], ["Mg", 0.9668, 0.656, 0.7731], ["Sr", 0.7252, 0.0689, 0.9459], ["Mg", 0.4612, 0.5073, 0.6607], ["O", 0.6087, 0.9318, 0.9067], ["O", 0.6296, 0.8428, 0.2122], ["O", 0.4748, 0.3217, 0.3838], ["O", 0.282, 0.5342, 0.4083], ["Mg", 0.0671, 0.4188, 0.366], ["Sr", 0.2888, 0.2311, 0.7206], ["O", 0.6136, 0.7255, 0.7268], ["Sr", 0.5022, 0.3219, 0.8321], ["Sr", 0.7171, 0.0188, 0.5362], ["Sr", 0.4878, 0.5278, 0.093]]}, "run_times": ["r²SCAN and HSE06 on the channel's crystal in our DFT code (4 atoms): 11 s on 16 vCPUs (Intel Xeon).", "melt and quench of the insulator on the channel with PET-MAD, 10 runs (287 atoms): 663 to 1,899 s each on 16 vCPUs (AMD EPYC, Intel Xeon).", "r²SCAN relaxation of the stack in our DFT code, 10 runs (377 atoms): 468 to 1,275 s each on 16 vCPUs (AMD EPYC, Intel Xeon).", "melt, quench and vibrations of the glass with PET-MAD, on its energy's gradient, 6 runs (110 atoms): 3,801 to 3,908 s each on 4 vCPUs (AMD EPYC).", "r²SCAN relaxation of the glass in our DFT code, 6 runs (110 atoms): 100 to 618 s each on 16 vCPUs (AMD EPYC, Intel Xeon).", "levels of the glass in our DFT code, once with HSE06 and twice with dielectric-dependent PBE0, 6 runs (110 atoms): 324 to 875 s each on 16 vCPUs (AMD EPYC, Intel Xeon)."]}